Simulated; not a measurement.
{"property": "core-level binding energies and their shifts (XPS)", "surface": "hydroxylated monoclinic ZrO₂(-111), with 4.5 bridging OH per nm²", "species": "What this step leaves on the surface.", "step": "First ligand exchange, on hydroxylated monoclinic ZrO₂(-111), with 4.5 bridging OH per nm²: Hf(NEtMe)₄ binds at O–H and loses NEtMe as HNEtMe", "equation": "O–H* + Hf(NEtMe)₄ → O–Hf(NEtMe)₃* + HNEtMe", "notation": "A star marks what is bound to the surface. NEtMe is ethylmethylamido.", "molecules": ["Hf(NEtMe)₄, tetrakis(ethylmethylamido)hafnium (TEMAH)", "HNEtMe, ethylmethylamine"], "structure_from": "r²SCAN+rVV10 in our DFT code relaxed it, after a search with a learned potential. In that functional the step's energy is -3.13 eV, where a negative one is downhill. That doesn't show that the step occurs, and the product may have lower forms.", "series": ["Core levels after a step on several surfaces: Hf(NEtMe)₄ binds at X–H and loses NEtMe as HNEtMe, changing the surface", "Core levels after a step on hydroxylated monoclinic ZrO₂(-111), with 4.5 bridging OH per nm²: M(NEtMe)₄ binds at O–H and loses NEtMe as HNEtMe, changing the central atom M", "Core levels after a step on hydroxylated monoclinic ZrO₂(-111), with 4.5 bridging OH per nm²: HfL₄ binds at O–H and loses L as HL, changing the ligand L"], "slab": "The slab was cut from the bulk crystal, with 3 trilayers, of which the lowest is held. Water was split on it, at places that were sought with the learned potential PET-MAD and ranked in r²SCAN+rVV10. Its back has the same ending, which is held too. Here its cell has 78 O, 36 Zr, 35 H, Hf, 9 C and 3 N in all, on 1.33 nm², which makes 0.75 of the added species per nm². Every OH bridges two Zr, whereas half of those on the like face of HfO₂ are terminal, so the two differ in their sites as well as their cation.", "definition": "A binding energy is the energy that takes one electron out of that atom's core shell, with the other electrons relaxed and the nuclei held, as in the main line of an X-ray photoelectron spectrum (XPS). It counts from the clean face's vacuum level, with the substrate's own lines held where they are on the clean face, as spectra are aligned in practice. A measured spectrum counts from the sample's Fermi level, and so lies several eV lower, so it's the distances between the lines here, the substrate's included, that compare with one. A shift is this line less the other, so that a positive one is a higher binding energy. Its initial-state part is the change in the depth of the shell's Kohn–Sham level without a hole, and its final-state part is the rest, which is negative where the hole is better screened. Satellites, multiplets and vibrations are left out.", "method": "Plane-wave PAW DFT in VASP 6.6.1, in r²SCAN, HSE06 and PBEsol, all on that one structure, with a cutoff of 450 eV, real-space projectors, Gaussian smearing of 0.05 eV, the Γ point, and the Coulomb kernel cut off across the vacuum. The PAW files are O, Zr_sv, H, Hf_sv_GW, C and N_GW. Each energy is the difference of two self-consistent total energies, with and without the hole (ΔSCF). The hole is spherical and has no spin, and the rest of the core is frozen. The runs have no spin. The electron leaves the slab. Our own classical correction turns the thin slab, with a hole in every cell, into a thick solid with one hole. It treats the hole as a charge in a layered dielectric (after Komsa and Pasquarello, Phys. Rev. Lett. 110, 095505, 2013), whose permittivity is the slab's own answer to a field in r²SCAN. With a hole the bands' fillings are held, with few or no empty bands, so VASP's warnings of too few bands and of their order are expected. The energy is minimised until a step gains under 3 meV, or for at most 16 steps (twice, if those still gain over 30), in PBEsol from the ground state's orbitals, and then in each other functional from the last one's. That aims at the state which grows out of the ground state, though where the hole pulls an empty level down, electrons can drift into it. Charges are Bader's, from critic2, and count the hole's own. They're only a rough guide to a shift, since a hole makes its atom's basin swell, and the border between two atoms of one element moves easily. So a species' gain of Bader electrons overstates what the hole draws from the slab, most of all where its atom is bonded to the surface. A bond here is a distance within about 0.4 Å of the sum of two covalent radii.", "scale": "The calculation gives only differences, so each functional is made to match one measured line of each element, which no shift depends on: Hf 4f7/2 at 14.2 eV from the Fermi level in hafnium (as given by the X-Ray Data Booklet), with HSE06 made to match r²SCAN on HfCl4 gas instead; N 1s at 405.52 eV in NH3 gas (as given by Jana and Herbert, 2023); C 1s at 290.84 eV in CH4 gas (as given by Wang and Chong, 2025); Zr 3d5/2 at 178.8 eV from the Fermi level in zirconium (as given by the X-Ray Data Booklet), with HSE06 made to match r²SCAN on ZrCl4 gas instead; O 1s at 539.9 eV in H2O gas (as given by Ozaki et al., 2016). ", "known_errors": "Our lab check was on OH, water and small molecules on oxides, half of them on TiO₂. r²SCAN missed 14 measured shifts between two lines of one element in one sample by 0.30 eV on average, or 11% of their mean size (HSE06 by 0.31 eV and PBEsol by 0.29 eV), and by 1.1 at most, and had the right sign in 14 of the 14 of 0.2 eV or more. It missed 4 distances between lines of unlike elements by 0.34 eV on average, or 0.16% (HSE06 by 0.26 eV and PBEsol by 0.53 eV), and by 0.5 at most. That met our own marks. It had no case like this one, with such a species on this sort of substrate, so these values' errors may be larger. A transition metal's own line in a compound is less sure: r²SCAN missed 6 measured shifts of Ti, Cr, Fe and Co between gases by 0.45 eV on average, or 18% (HSE06 by 0.30 eV). The scale of Hf and Zr is set in a metallic crystal, and carries over to other materials less well. On such scales r²SCAN's binding energies of gases were off from measurements by -0.1 to +0.1 eV for Sn, -1.2 to -0.3 eV for Ti, -1.1 to -0.3 eV for Cr, +0.3 to +0.4 eV for Fe and +0.2 to +0.9 eV for Co (at most 0.3%), and no other element was tested. A distance between such a line and another element's has that error too, and shifts between like compounds should be surer. On the molecules by which we chose the PAW files, r²SCAN's shifts differed on average from those of all-electron PySCF, whose whole core relaxes, by 0.04 eV for Hf (2%; 3 molecules; 0.25 eV in the final-state part alone), 0.04 eV for N (1%; 8 molecules; 0.02 eV in the final-state part alone), 0.05 eV for C (1%; 10 molecules; 0.03 eV in the final-state part alone), 0.05 eV for Zr (2%; 4 molecules; 0.05 eV in the final-state part alone) and 0.03 eV for O (2%; 8 molecules; 0.05 eV in the final-state part alone). In tests on a few insulators and semiconductors, a line moved by 0.03 eV on average and 0.16 at most with the holes twice as far apart, at the same coverage (21 holes, in PBEsol); by 0.03 eV on average and 0.10 at most with a thicker slab (9 holes, in PBEsol); by 0.01 eV on average and 0.08 at most with a finer k-mesh (15 holes, in PBEsol); by 0.03 eV on average and 0.13 at most with a cutoff of 600 eV and exact projectors (9 holes, in r²SCAN). Between our thin slabs of one compound, the distance of the substrate's own lines from each other varies by up to about 0.4 eV (0.7 in SrTiO₃). No shift of a surface species from a free molecule was checked against measurements, and such a one also has the error of the face's vacuum level. The lines are for this coverage, and include the field of the species in the other cells. In three PBEsol tests outside metals, a quarter of the coverage moved a line by 0.14 to 0.37 eV, or 14 to 27% of the species' change to the vacuum level. A line also depends on its structure: bonds 0.02 Å shorter moved one molecule's Hf 4f by 0.22 eV.", "substrate": {"about": "Its own lines are of a hole on one atom near the clean slab's middle, which is only 5 Å under its outermost atoms, moved by their initial-state shifts to the mean of that element's atoms there.", "binding_energy_eV": {"Zr 3d5/2": {"r²SCAN": 186.1, "HSE06": 186.12, "PBEsol": 185.78}, "O 1s": {"r²SCAN": 534.66, "HSE06": 534.63, "PBEsol": 534.83}}, "standard_deviation_of_those_atoms'_levels_in_r²SCAN_eV": {"Zr": 0.05, "O": 0.22}, "electronic_permittivity_in_the_slab's_middle_in_r²SCAN": 4.9, "change_of_the_vacuum_level_from_the_clean_face's_in_r²SCAN_eV": -0.27}, "lines": [{"line": "Hf 4f7/2", "atom": "Hf1", "which_is": "Hf in C9H24HfN3, bonded to 3 N, and to 2 O of the surface", "atoms_like_it_with_itself": 1, "bond_lengths_ang": {"N": [2.07, 2.16, 2.2], "surface O": [1.9, 2.19]}, "height_over_the_clean_face's_outermost_heavy_atom_ang": 1.2, "binding_energy_eV": {"r²SCAN": 20.09, "HSE06": 20.07, "PBEsol": 19.82}, "shifts": [{"from": "free Hf(NEtMe)4's Hf bonded to 4 N", "eV": {"r²SCAN": -0.04, "HSE06": -0.05, "PBEsol": -0.04}, "initial-state_part_in_r²SCAN_eV": 0.81, "final-state_part_in_r²SCAN_eV": -0.85}], "in_r²SCAN": {"bader_charge_without_and_with_the_hole_e": [2.42, 2.46], "species'_gain_of_bader_electrons_with_the_hole": 0.37, "correction_for_the_hole's_images_already_included_eV": 2.75}}, {"line": "N 1s", "atom": "N2", "which_is": "N in C9H24HfN3, bonded to 2 C and Hf, and to Zr of the surface", "atoms_like_it_with_itself": 2, "bond_lengths_ang": {"C": [1.47, 1.47], "Hf": [2.16], "surface Zr": [2.52]}, "height_over_the_clean_face's_outermost_heavy_atom_ang": 1.0, "binding_energy_eV": {"r²SCAN": 402.52, "HSE06": 402.61, "PBEsol": 402.69}, "shifts": [{"from": "free Hf(NEtMe)4's N bonded to 2 C and Hf", "eV": {"r²SCAN": -0.23, "HSE06": -0.2, "PBEsol": -0.24}, "initial-state_part_in_r²SCAN_eV": 0.8, "final-state_part_in_r²SCAN_eV": -1.03}], "in_r²SCAN": {"bader_charge_without_and_with_the_hole_e": [-1.3, -1.21], "species'_gain_of_bader_electrons_with_the_hole": 0.22, "range_of_the_like_atoms'_initial-state_shifts_from_this_one_eV": [0.0, 0.12], "correction_for_the_hole's_images_already_included_eV": 2.69}}, {"line": "C 1s", "atom": "C3", "which_is": "C in C9H24HfN3, bonded to 3 H and N", "atoms_like_it_with_itself": 3, "bond_lengths_ang": {"H": [1.09, 1.1, 1.1], "N": [1.45]}, "height_over_the_clean_face's_outermost_heavy_atom_ang": 4.3, "binding_energy_eV": {"r²SCAN": 290.27, "HSE06": 290.3, "PBEsol": 290.26}, "shifts": [{"from": "free Hf(NEtMe)4's C bonded to 3 H and N (the mean of 4 such atoms, at 290.79 eV in r²SCAN, which lie from 290.73 to 290.92)", "eV": {"r²SCAN": -0.52, "HSE06": -0.51, "PBEsol": -0.5}, "initial-state_part_in_r²SCAN_eV": 0.25, "final-state_part_in_r²SCAN_eV": -0.77}], "in_r²SCAN": {"bader_charge_without_and_with_the_hole_e": [0.38, -0.74], "species'_gain_of_bader_electrons_with_the_hole": 0.18, "range_of_the_like_atoms'_initial-state_shifts_from_this_one_eV": [-0.04, 0.12], "correction_for_the_hole's_images_already_included_eV": 3.08}}, {"line": "N 1s", "atom": "N4", "which_is": "N in C9H24HfN3, bonded to 2 C and Hf", "atoms_like_it_with_itself": 1, "bond_lengths_ang": {"C": [1.45, 1.46], "Hf": [2.07]}, "height_over_the_clean_face's_outermost_heavy_atom_ang": 3.2, "binding_energy_eV": {"r²SCAN": 402.07, "HSE06": 402.12, "PBEsol": 402.28}, "shifts": [{"from": "free Hf(NEtMe)4's N bonded to 2 C and Hf", "eV": {"r²SCAN": -0.68, "HSE06": -0.69, "PBEsol": -0.66}, "initial-state_part_in_r²SCAN_eV": 0.14, "final-state_part_in_r²SCAN_eV": -0.82}], "in_r²SCAN": {"bader_charge_without_and_with_the_hole_e": [-1.3, -1.21], "species'_gain_of_bader_electrons_with_the_hole": 0.2, "correction_for_the_hole's_images_already_included_eV": 2.95}}, {"line": "C 1s", "atom": "C5", "which_is": "C in C9H24HfN3, bonded to 2 H, N and C", "atoms_like_it_with_itself": 3, "bond_lengths_ang": {"H": [1.1, 1.1], "N": [1.47], "C": [1.52]}, "height_over_the_clean_face's_outermost_heavy_atom_ang": 1.8, "binding_energy_eV": {"r²SCAN": 290.14, "HSE06": 290.19, "PBEsol": 290.14}, "shifts": [{"from": "free Hf(NEtMe)4's C bonded to 2 H, N and C", "eV": {"r²SCAN": -0.68, "HSE06": -0.66, "PBEsol": -0.7}, "initial-state_part_in_r²SCAN_eV": 0.44, "final-state_part_in_r²SCAN_eV": -1.12}], "in_r²SCAN": {"bader_charge_without_and_with_the_hole_e": [0.4, -0.74], "species'_gain_of_bader_electrons_with_the_hole": 0.16, "range_of_the_like_atoms'_initial-state_shifts_from_this_one_eV": [-0.32, 0.16], "correction_for_the_hole's_images_already_included_eV": 2.75}}, {"line": "C 1s", "atom": "C6", "which_is": "C in C9H24HfN3, bonded to 3 H and C", "atoms_like_it_with_itself": 3, "bond_lengths_ang": {"H": [1.09, 1.09, 1.09], "C": [1.53]}, "height_over_the_clean_face's_outermost_heavy_atom_ang": 4.4, "binding_energy_eV": {"r²SCAN": 289.53, "HSE06": 289.56, "PBEsol": 289.56}, "shifts": [{"from": "free Hf(NEtMe)4's C bonded to 3 H and C", "eV": {"r²SCAN": -0.57, "HSE06": -0.55, "PBEsol": -0.54}, "initial-state_part_in_r²SCAN_eV": 0.17, "final-state_part_in_r²SCAN_eV": -0.74}], "in_r²SCAN": {"bader_charge_without_and_with_the_hole_e": [-0.05, -1.09], "species'_gain_of_bader_electrons_with_the_hole": 0.14, "range_of_the_like_atoms'_initial-state_shifts_from_this_one_eV": [-0.01, 0.29], "correction_for_the_hole's_images_already_included_eV": 3.12}}, {"line": "Zr 3d5/2", "atom": "Zr7", "which_is": "surface Zr bonded to 6 O, and to N of the species", "atoms_like_it_with_itself": 2, "bond_lengths_ang": {"O": [2.08, 2.09, 2.09, 2.18, 2.2, 2.31], "species N": [2.52]}, "height_over_the_clean_face's_outermost_heavy_atom_ang": -1.5, "binding_energy_eV": {"r²SCAN": 186.07, "HSE06": 186.12, "PBEsol": 185.74}, "shifts": [{"from": "the substrate's own line", "eV": {"r²SCAN": -0.04, "HSE06": 0.0, "PBEsol": -0.04}, "initial-state_part_in_r²SCAN_eV": -0.01, "final-state_part_in_r²SCAN_eV": -0.03}], "in_r²SCAN": {"bader_charge_without_and_with_the_hole_e": [2.64, 2.66], "range_of_the_like_atoms'_initial-state_shifts_from_this_one_eV": [0.0, 0.22], "correction_for_the_hole's_images_already_included_eV": 2.47}}, {"line": "O 1s", "atom": "O8", "which_is": "surface O bonded to 3 Zr, and to Hf of the species", "atoms_like_it_with_itself": 1, "bond_lengths_ang": {"Zr": [2.2, 2.22, 2.35], "species Hf": [2.19]}, "height_over_the_clean_face's_outermost_heavy_atom_ang": -0.9, "binding_energy_eV": {"r²SCAN": 534.58, "HSE06": 534.6, "PBEsol": 534.74}, "shifts": [{"from": "the substrate's own line", "eV": {"r²SCAN": -0.08, "HSE06": -0.03, "PBEsol": -0.09}, "initial-state_part_in_r²SCAN_eV": -0.04, "final-state_part_in_r²SCAN_eV": -0.04}], "in_r²SCAN": {"bader_charge_without_and_with_the_hole_e": [-1.37, -0.84], "correction_for_the_hole's_images_already_included_eV": 2.53}}, {"line": "O 1s", "atom": "O9", "which_is": "surface O bonded to Zr, and to Hf of the species", "atoms_like_it_with_itself": 1, "bond_lengths_ang": {"Zr": [2.07], "species Hf": [1.9]}, "hydrogen_bonds": ["accepted from O, 2.07 Å from the H"], "height_over_the_clean_face's_outermost_heavy_atom_ang": 0.4, "binding_energy_eV": {"r²SCAN": 534.41, "HSE06": 534.37, "PBEsol": 534.58}, "shifts": [{"from": "the substrate's own line", "eV": {"r²SCAN": -0.25, "HSE06": -0.26, "PBEsol": -0.25}, "initial-state_part_in_r²SCAN_eV": -0.28, "final-state_part_in_r²SCAN_eV": 0.03}], "in_r²SCAN": {"bader_charge_without_and_with_the_hole_e": [-1.23, -0.75], "correction_for_the_hole's_images_already_included_eV": 2.62}}], "agreement_of_the_functionals": {"shifts_whose_sign_they_agree_on": 6, "shifts_whose_sign_they_disagree_on": 0, "other_shifts_within_0.1_eV_of_zero_in_one_or_more": 3, "their_mean_span": "0.03 eV, or 9% of the shifts' mean size"}, "clean_face's_top_atoms'_binding_energies_in_r²SCAN_eV": ["O bonded to H and 2 Zr, 0.0 Å deep: 535.68", "O bonded to H and 2 Zr, 0.3 Å deep: 536.22", "Zr bonded to 7 O, 1.2 Å deep: 186.55", "O bonded to 3 Zr, 1.2 Å deep: 534.07", "Zr bonded to 6 O, 1.7 Å deep: 185.88", "O bonded to 4 Zr, 2.6 Å deep: 534.58", "Zr bonded to 7 O, 2.0 Å deep: 186.24", "O bonded to 3 Zr, 1.8 Å deep: 534.34", "O bonded to 3 Zr, 2.8 Å deep: 534.17"], "structure": {"about": "In Å, with z along the outward normal. The atoms with lines are numbered, and the rest of the species and the slab's nearest atoms follow.", "cell_ang": [[11.97, 0.0, 0.0], [-4.981, 11.115, 0.0], [0.0, 0.0, 26.0]], "atoms": ["Hf1 0.00 0.00 0.00", "N2 1.03 -1.89 -0.16", "C3 0.33 -0.26 3.10", "N4 -0.57 -0.04 1.99", "C5 0.64 -3.10 0.60", "C6 -2.38 1.22 3.19", "Zr7 1.02 -1.99 -2.67", "O8 0.60 0.10 -2.11", "O9 -1.71 0.03 -0.84", "C 2.75 3.45 0.96", "C 2.00 2.12 0.97", "N 0.92 2.00 -0.03", "C -0.19 2.90 0.38", "H 2.09 4.28 1.19", "H 3.20 3.64 -0.02", "H 3.54 3.44 1.71", "H 2.71 1.30 0.82", "H 1.57 1.98 1.97", "H -0.42 2.74 1.44", "H -1.10 2.70 -0.19", "H 0.06 3.95 0.22", "C -1.96 -0.03 2.42", "H -2.32 2.10 2.55", "H -1.76 1.39 4.07", "H -3.42 1.12 3.54", "H -2.15 -0.92 3.06", "H -2.60 -0.14 1.54", "H 1.37 -0.32 2.76", "H 0.11 -1.21 3.62", "H 0.29 0.53 3.85", "C -0.84 -3.24 0.87", "C 2.41 -1.56 0.22", "H -1.04 -4.21 1.33", "H -1.42 -3.18 -0.05", "H -1.19 -2.46 1.54", "H 1.03 -3.99 0.08", "H 1.17 -3.08 1.57", "H 3.09 -2.38 -0.03", "H 2.51 -1.38 1.30", "H 2.76 -0.68 -0.33", "Zr -1.60 0.46 -2.85", "H -2.67 -1.78 -1.11", "O -0.27 -3.55 -2.18", "H -1.69 -5.11 -0.79", "O 0.99 -2.35 -4.73", "O 3.00 -1.36 -2.89", "H 4.76 -1.31 -0.84", "H 3.84 1.66 -0.98", "O 2.26 -3.76 -2.36", "O 3.28 1.08 -1.51", "Zr 1.51 2.10 -2.40", "O -1.07 -1.47 -3.50", "O -3.17 -2.53 -1.51", "O 0.41 3.93 -2.15", "O 5.16 -2.10 -1.21", "O 2.93 3.66 -2.43", "O -0.30 2.04 -3.67", "O -3.58 -0.12 -2.80", "H 2.94 -5.66 -0.99", "O 2.45 -6.34 -1.45", "O -1.23 -5.86 -1.19", "Zr 0.71 -5.43 -2.45", "O 2.51 1.23 -4.01", "O -2.66 2.31 -2.73"]}, "run_times": ["the ground state of a slab in VASP, in PBEsol and then r²SCAN and then HSE06, with its answer to a field (162 atoms): 6,131 s on 16 vCPUs (Intel Xeon).", "a core hole of a slab in VASP, in PBEsol and then r²SCAN and then HSE06, 9 runs (162 atoms): 2,268 to 3,923 s each on 16 vCPUs (AMD EPYC, Intel Xeon)."]}